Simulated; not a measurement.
{"formula": "Ni2PtSe4", "space_group": "P-1", "property": "band gap", "method": {"name": "HSE06, without phonons or spin–orbit coupling", "program": "dft", "known_error": "In our tests HSE06 closed several narrow gaps, of up to 0.3 eV, and an optical one of 0.75 eV. A zero can also be false where the real crystal has a lower symmetry."}, "notes": ["The calculation keeps the crystal's symmetry, so it could miss a gap that needs orbitals or charges to order, or atoms to pair."], "structure": {"cell": {"a": 3.886, "b": 5.946, "c": 6.145, "alpha": 66.83, "beta": 79.27, "gamma": 84.61}, "sites": [["Ni", "2i", 0.3672, 0.3221, 0.4438], ["Pt", "1a", 0, 0, 0], ["Se", "2i", 0.0915, 0.456, 0.747], ["Se", "2i", 0.4224, 0.0354, 0.2581]], "relaxed_in": "r²SCAN", "starting_structure": "a calculated one from the Alexandria database"}, "values": {"band_gap_eV": 0.0, "band_gap_with_spin_orbit_eV": null}, "ground_state": {"method": "r²SCAN", "program": "dft", "energy_above_hull_meV_per_atom": 72, "band_gap_eV": 0.0, "band_gap_with_spin_orbit_eV": 0.0, "magnetic_order": "none"}, "notes_on_the_results": {"notes": ["HSE06 with spin–orbit coupling wasn't run, since so plain a metal would have no gap with it either."]}, "run_times": {"this_property": ["HSE06 single point with band energies (7 atoms, 112 k-points, bands at 10 k-points): 22 s on 16 vCPUs (AMD EPYC).", "HSE06 single point (7 atoms, 112 k-points): 18 s on 16 vCPUs (AMD EPYC).", "Together these used 11 vCPU-minutes."]}}